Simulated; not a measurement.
{"formula": "Li8CeS6", "space_group": "R-3", "property": "Bader charges", "method": {"name": "r²SCAN, with Bader's analysis of the density", "program": "our DFT code", "known_error": "In our tests on over 100 crystals, our DFT code's and VASP's mean charges of an element differed by 0.01 e in the median, and by about 0.3 e at most, in perchlorates, where our DFT code's match a calculation with all the electrons."}, "notes": ["A Bader charge is not an oxidation state: in a salt it's usually smaller, and in an alloy it also counts how the atoms share the space.", "Our own script averages the atoms' charges, and gives any maximum of the density on a bond between two like atoms of a non-metal or metalloid to those atoms.", "The remaining notes are on the crystal's structure and ground state.", "r²SCAN leaves the 4f electron of trivalent Ce at the Fermi level, which can make an insulator a metal. A partly filled 4f shell has several states in r²SCAN, and a calculation can end in one that is up to 0.1 eV per atom above the lowest.", "The gap in r²SCAN is typically 20 to 30% too narrow, by our tests."], "caution": "The crystal's structure or ground state is in some doubt; see the notes after the results.", "structure": {"cell": {"a": 6.846, "c": 19.334}, "sites": [["Li", "6c", 0, 0, 0.3376], ["Li", "18f", 0.0079, 0.351, 0.8769], ["Ce", "3a", 0, 0, 0], ["S", "18f", 0.0052, 0.3268, 0.0817]], "relaxed_in": "r²SCAN", "starting_structure": "a calculated one from the Alexandria database"}, "values": {"mean_charges_e": {"Li": 0.89, "Ce": 1.97, "S": -1.51}, "mean_basin_volumes_Å3": {"Li": 3.6, "Ce": 18.0, "S": 35.7}}, "ground_state": {"method": "r²SCAN", "program": "our DFT code", "energy_above_hull_meV_per_atom": 9, "magnetic_order": "none"}, "notes_on_the_results": {"notes": ["The remaining notes are on the crystal's structure and ground state.", "Its Ce comes out tetravalent, with no moment, which is doubtful in a compound without N, O, F or Cl: in our tests Ce was trivalent in all 30 such compounds that had a gap and a measured structure, though most of their formulas ask for that. So the real crystal, if it exists, may have moments on Ce, and then a narrower gap or none, whatever the method's usual error."]}, "run_times": {"this_property": ["Our DFT code, r²SCAN single point with Bader charges (15 atoms, 196 k-points): 35 s on 4 vCPUs (Intel Xeon)."]}}